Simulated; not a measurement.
{"formula": "HoMn2Ge2", "space_group": "I4/mmm", "property": "electric field gradients and quadrupole couplings", "method": {"name": "r²SCAN", "program": "our DFT code", "known_error": "In our tests on 74 crystals, none a known magnet or with a U, 83 quadrupole couplings lay typically 10% from the measured ones, but small ones can be far off, and in four salts with nearly degenerate d orbitals Fe's Mössbauer splittings were mostly 1.6 to 3 times too large."}, "notes": ["The gradients are for atoms at rest. Vzz is the tensor's principal value of largest size. A coupling is the size of eQVzz/h, for the isotope's tabulated quadrupole moment Q (Stone, IAEA, INDC(NDS)-0833, 2021).", "In our tests on five metals of lanthanides with 4f in the core, each relaxed in both codes, our DFT code's and VASP's gradients at atoms other than the lanthanide and Pt differed by up to a quarter, and small ones and their asymmetries by more.", "Any hyperfine field from the 4f moments of Ho is left out.", "The remaining notes are on the crystal's structure and ground state.", "Ho is calculated as trivalent, with its 4f electrons held in the core, so their moment and levels are left out. Its PAW file is pslibrary's, regenerated with an added f projector that was set by agreement with VASP.", "r²SCAN can give a metal moments that are too large, or that the real one lacks, and can choose the wrong order.", "r²SCAN's large moments on Mn made several metals' volumes over 5% too large in our tests."], "caution": "Some of these results are doubtful; see the notes after them.", "structure": {"cell": {"a": 4.055, "c": 10.857}, "sites": [["Ho", "2a", 0, 0, 0], ["Mn", "4d", 0, 0.5, 0.25], ["Ge", "4e", 0, 0, 0.3849]], "relaxed_in": "r²SCAN", "starting_structure": "a calculated one from the Materials Project"}, "values": {"sites": {"Ho": {"Vzz_1e21_V_per_m2": null}, "Mn": {"Vzz_1e21_V_per_m2": -0.2, "asymmetry": 0.27, "Vzz_axis": "at right angles to c", "isotope": "55Mn", "quadrupole_coupling_size_MHz": 1.57, "highest_NQR_line_MHz": 0.465}, "Ge": {"Vzz_1e21_V_per_m2": 8.87, "asymmetry": 0.0, "isotope": "73Ge", "quadrupole_coupling_size_MHz": 42.0, "highest_NQR_line_MHz": 7.01}}}, "ground_state": {"method": "r²SCAN", "program": "our DFT code", "energy_above_hull_meV_per_atom": 0, "magnetic_order_without_4f_moments": "antiferromagnetic"}, "notes_on_the_results": {"notes": ["In 10²¹ V/m², Vzz comes out as −3.32 (asymmetry 0.00) at Ho. That isn't given as a value, since the 4f electrons are frozen as a round shell, which leaves out their own gradient.", "By Löwdin's projections, Mn's d orbitals hold 5.65 electrons, and dxy + dx²−y² − (dxz + dyz)/2 − dz² is +0.03, with z along the axis of Vzz. These counts move charge from anions to cations, so they compare only between sites with like neighbours, and to about 0.03 electron. A positive imbalance makes Vzz more positive, but uneven p orbitals, which aren't counted, often outweigh it.", "At Ge, a coarser mesh of k-points may change the gradient by up to a quarter, or by 0.04 × 10²¹ V/m² where it is small.", "The gradients are those of the magnetic state, whose order, uneven filling of the orbitals or slight distortion can give a site a gradient or an asymmetry that the structure's symmetry forbids. Where it makes a site's atoms differ, the largest is given. Vzz runs from −3.32 to −2.48 at Ho and from +8.33 to +8.87 at Ge. An NQR line leaves out the hyperfine field of that order, which would split it.", "The remaining notes are on the crystal's structure and ground state.", "In its magnetic order, a distortion shifts atoms by up to 0.03 Å, which is averaged out in the structure that is given."]}, "run_times": {"this_property": ["Our DFT code, r²SCAN single point with electric field gradients, 2 runs (20 atoms, spin-polarised): 26 s (484 k-points) and 33 s (288 k-points) on 16 vCPUs (AMD EPYC).", "Our DFT code, r²SCAN single point (20 atoms, 400 k-points, spin-polarised): 48 s on 16 vCPUs (AMD EPYC).", "Together these used 29 vCPU-minutes."]}}